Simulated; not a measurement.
{"formula": "Mg5GeBr12", "space_group": "C2/m", "property": "relaxed structure and formation energy", "method": {"name": "r²SCAN+rVV10", "program": "dft", "known_error": "On layered crystals in our tests, it missed measured formation enthalpies by 0.08 eV per atom and volumes by 1.9% on average. Its competing phases and elements may have used any of our builds. Put on one zero, their energies agreed within 0.13 meV per atom in nine of ten, but about one magnetic run in fifty ended in another state."}, "notes": ["A learned potential took the relaxation's first steps, and DFT finished it. No distortion of lower symmetry was looked for, except any that an order of spins or orbitals brings, so the crystal may be unstable against one.", "The hull is built from a list of measured and predicted phases of these elements, in the same method. Most of those were relaxed by a learned potential and then loosely by DFT, which in a few left the potential's cell as it was.", "A label such as Mg1 counts that element's sites, in the structure's order.", "The formation energy is relative to hcp Mg, diamond Ge and solid Br₂.", "Our list of phases has no other structure of this formula, so none was compared.", "The gap of a halide in r²SCAN+rVV10 is typically 25 to 35% too narrow, by our tests."], "caution": "Some of these results are doubtful; see the notes after them.", "structure": {"cell": {"a": 6.69, "b": 11.588, "c": 12.74, "beta": 100.08}, "sites": [["Mg", "2a", 0, 0, 0], ["Mg", "4g", 0, 0.3335, 0], ["Mg", "4h", 0, 0.1667, 0.5], ["Ge", "2d", 0, 0.5, 0.5], ["Br", "4i", 0.193, 0, 0.6227], ["Br", "4i", 0.3731, 0, 0.119], ["Br", "8j", 0.1273, 0.1666, 0.8817], ["Br", "8j", 0.2148, 0.3261, 0.6227]], "relaxed_in": "r²SCAN+rVV10", "before_relaxation": {"source": "a calculated one from the Alexandria database", "space_group": "C2/m", "cell": {"a": 6.782, "b": 11.755, "c": 14.259, "beta": 90.06}, "sites": [["Mg", "2a", 0, 0, 0], ["Mg", "4g", 0, 0.3334, 0], ["Mg", "4h", 0, 0.1667, 0.5], ["Ge", "2d", 0, 0.5, 0.5], ["Br", "4i", 0.1518, 0, 0.6084], ["Br", "4i", 0.3338, 0, 0.105], ["Br", "8j", 0.1663, 0.1666, 0.8952], ["Br", "8j", 0.1744, 0.3258, 0.6084]]}}, "values": {"formation_energy_eV_per_atom": -1.513, "energy_above_hull_meV_per_atom": 6, "cohesive_energy_eV_per_atom": 3.23, "band_gap_eV": 3.68, "density_g_per_cm3": 3.94, "volume_Å3_per_atom": 27.01, "magnetic_order": "none", "dimensions_of_bonding": 2, "is_polar": false, "nearest_neighbours_Å": {"Mg–Br": 2.67, "Ge–Br": 2.79}, "neighbours": {"Mg1, Mg2 and Mg3": "6 Br at 2.67 to 2.68 Å [MgBr₆ octahedron]", "Ge": "6 Br at 2.79 Å [GeBr₆ octahedron]", "Br1 and Br4": "2 Mg at 2.67 Å and 1 Ge at 2.79 Å", "Br2 and Br3": "3 Mg at 2.68 Å"}, "shortest_distances_of_other_pairs_Å": {"Mg–Mg": 3.86, "Mg–Ge": 3.86}, "lowest_mixture_of_other_formulas": [{"formula": "MgBr2", "space_group": "P-3m1", "share_of_atoms": 0.833, "formation_energy_eV_per_atom": -1.71, "structure_is_from": "the Materials Project"}, {"formula": "GeBr2", "space_group": "P2_1/c", "share_of_atoms": 0.167, "formation_energy_eV_per_atom": -0.563, "structure_is_from": "the Materials Project"}], "energy_above_that_mixture_meV_per_atom": 6}, "notes_on_the_results": {"notes": ["Through their 6 Br, Mg1 and Mg2 each share edges with 6 Mg. Through its 6 Br, Mg3 shares edges with 3 Mg and 3 Ge. Through its 6 Br, Ge shares edges with 6 Mg.", "The strongest bonds, judged by their lengths, form layers, and the shortest contact between those is Br–Br at 3.91 Å.", "No moments survive from a start with parallel spins.", "Whether the band gap is direct is left open, since the calculated cell is nearly 3 copies of a smaller one, whose bands it folds together."]}, "run_times": {"relaxation_and_ground_state": ["The learned potential PET-MAD, first guess at the structure, which DFT may not use (18 atoms): 20 s on 4 vCPUs (Intel Xeon).", "r²SCAN+rVV10 single point (18 atoms, 16 k-points, spin-polarised): 20 s on 4 vCPUs (Intel Xeon).", "r²SCAN+rVV10 relaxation, 3 runs (18 atoms): from 4 s (24 k-points, 2 steps) to 13 s (105 k-points, 2 steps) on 16 vCPUs, summing to 24 s.", "r²SCAN+rVV10 single point with band energies, 3 runs (18 atoms, 24 k-points): from 6 s (bands at 28 k-points) to 9 s (bands at 15 k-points) on 16 vCPUs, summing to 22 s.", "Together these used 15 vCPU-minutes."]}}